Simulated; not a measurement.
{"material": "Pnma TiSi(210) on Ia-3 AgSbF₆(100)", "family": "metals on semiconductors and insulators", "design": {"substrate": "AgSbF6", "film": "TiSi", "fit": 1}, "method": "One abrupt interface between two stoichiometric slabs in vacuum, at 0 K, with the film strained to the substrate. Indices are on the axes of each space group's standard setting. Each crystal was relaxed beforehand in r²SCAN+rVV10 in VASP. The learned potential PET-MAD ranked its faces and endings, and with D3 chose the arrangement, and but for magnetic metals and some other magnets set the film's thinning and inner displacements and each slab's far face, which DFT holds as they are. r²SCAN+rVV10 in our DFT code (PAW, 480 eV, dipole correction) relaxed up to 6 Å on each side of the interface, and the same atoms of each slab alone, for up to three pairs of endings. The values are those of the pair with the highest work of separation less the cost of its two cuts, which is the potential's less what the bare slabs gain in DFT. Band edges are those of the unstrained bulk crystals in HSE06, plus any spin–orbit shift from r²SCAN in VASP, lined up by the atoms' potentials in each slab's middle, and followed to the interface along any field there.", "check_against_measurements": {"summary": "The barriers were compared with published measurements on 249 pairs, whatever face was measured and with a pair's two barriers related by its measured gap, and were 0.45 eV off for electrons and 0.53 for holes (root mean square), with the largest misses on wide gaps. Their differences between two substrates under one metal beat predicting none, though for electrons only narrowly without the gaps of over 5 eV, but those between two metals on one substrate didn't: they were 0.44 eV off against 0.38, though 70% of those measured at 0.2 eV or more had the right sign. The works were compared with those of 62 pairs, mostly from liquid drops on ceramics or glass and then raised by 28% (the median by which the solid metals' calculated surface energies exceed their liquids' measured surface tensions), and were 0.76 J/m² too high on average, most of all on nitrides, SiC and diamond, and their differences were worse than predicting none (1.04 against 0.54 J/m²). The dipole is unchecked. Where two metals' barriers were calculated to differ by 0.65 eV or more, the measured difference was typically a third of that, so a ranking of metals is the calculation's, and may not hold in real contacts. The 25 electron barriers that were calculated at 0.6 eV or less, with 1.5 eV or more for holes, were 0.5 eV too low on average. About a fifth of the library was added after this comparison: most of its magnets, ordered alloys and semimetals, every crystal of over 24 atoms, and those with Pr, Nd or a noble gas. Eleven electron barriers with those metals, seven of them Cr's, were then 0.77 eV off, or 0.43 without Cr on BN, which was 2.2 eV too low. Three more were stopped unfinished.", "properties": {"electron barrier": {"bar": "missed, with an error in a change of substrate of 0.63 eV, against a bar of 0.40 and 1.31 for predicting no change", "least_change_taken_as_resolved": "0.65 eV"}, "hole barrier": {"bar": "missed, with an error in a change of substrate of 0.80 eV, against a bar of 0.40 and 1.71 for predicting no change", "least_change_taken_as_resolved": "0.8 eV"}}, "failed": {"a barrier's change between two metals on one substrate": "an error of 0.44 eV, against a bar of 0.40 and 0.38 for predicting no change", "work of separation": "an error in a change of 1.04 J/m², against a bar of 0.45 and 0.54 for predicting no change"}}, "known_limit": "Against measurements of liquid metals on crystals with a gap, this method's works of separation did worse than predicting no change. They are those of ideal, clean faces, and can be many times the measured ones, above all on diamond, SiC and nitrides.", "warnings": ["Only those faces of AgSbF₆ that have small cells were tried, so it may have one of lower energy.", "Nothing tests how far the two crystals would react in time, or whether this interface could be grown. Other faces, endings or oxygen contents can give very different values."], "caution": "Some of these results are doubtful; see the notes after them.", "substrate": {"formula": "AgSbF6", "space_group": "Ia-3", "lattice_lengths_A": [9.587, 9.587, 9.587], "face": "(100)", "cells_in_the_ending": 1, "outer_planes_before_relaxing": "Ag₂, F₄ at 1.0 Å, F₄ at 1.3 Å, F₄ at 1.8 Å (the cut goes through a plane of Ag₄, and leaves it partly filled, with Ag₂)", "on_the_relaxed_bare_face": "each element's outermost atom lies at a depth of 0.0 Å for F, 0.0 Å for Ag and 1.4 Å for Sb", "hse06_gap_eV": 3.34, "r2scan_rvv10_gap_without_spin_orbit_coupling_eV": 2.0, "spin_orbit_coupling_included": true, "bare_ionisation_energy_eV": 8.31, "bare_electron_affinity_eV": 4.98}, "film": {"formula": "TiSi", "space_group": "Pnma", "lattice_lengths_A": [6.5, 3.627, 4.988], "face": "(210)", "cells_in_the_ending": 1, "outer_planes_before_relaxing": "Ti₂Si₂, Ti₂Si₂ at 0.7 Å, Ti₂Si₂ at 2.5 Å", "on_the_relaxed_bare_face": "each element's outermost atom lies at a depth of 0.0 Å for Si and 0.4 Å for Ti", "note": "The lattice lengths are the unstrained crystal's, and the bare levels the strained film's.", "bare_work_function_eV": 4.44}, "fit": "2 cells of TiSi(210) on 1 of AgSbF₆(100), with [1-20] along [001], in 91.9 Å² and 208 atoms; the film is strained by −1.6% and −3.9% in the plane and +1.3% along its normal", "values": {"electron_barrier_eV": 0.17, "hole_barrier_eV": 3.17, "work_of_separation_J_per_m2": 1.03, "shortest_distance_across_A": 2.13, "interface_dipole_eV": -0.71}, "standard_errors": {"electron_barrier_eV": 0.2, "hole_barrier_eV": 0.2, "interface_dipole_eV": 0.2}, "definitions": {"electron_barrier_eV": "The substrate's conduction edge less the Fermi level.", "hole_barrier_eV": "The Fermi level less the substrate's valence edge.", "work_of_separation_J_per_m2": "The energy to part the interface into two relaxed slabs, with the film still strained.", "shortest_distance_across_A": "The shortest distance between an atom of the substrate and one of the film.", "interface_dipole_eV": "How far joining raises the film's levels against the substrate's, from where a common vacuum level puts them.", "standard_errors": "Rough allowances for tied endings, a field in a slab, charge in r²SCAN's bands or a semimetal's gap on the k-mesh. They aren't statistical, and leave out the method's own error."}, "search": ["the learned potential PET-MAD, with D3's dispersion, relaxed 32 placings, and has a work of separation of 1.31 J/m² for this one", "AgSbF₆ ends, before relaxing and in one cell of its face, in Ag₂, F₄ at 1.0 Å, F₄ at 1.3 Å, F₄ at 1.8 Å (the cut goes through a plane of Ag₄, and leaves it partly filled, with Ag₂)", "TiSi ends, before relaxing and in one cell of its face, in Ti₂Si₂, Ti₂Si₂ at 0.7 Å, Ti₂Si₂ at 2.5 Å"], "other_endings": [], "bonding": "shortest distance across 2.13 Å (Ti–F, the film's atom first); contacts within 1.17 times their covalent radii and 0.7 Å of both atoms' shortest: Ti–F 4.4 per nm² at 2.13–2.42 Å, Si–Ag 3.3 per nm² at 2.45–2.99 Å, Ti–Ag 3.3 per nm² at 2.61–2.87 Å", "structure": {"cell_A": [[9.587, 0.0, 0.0], [0.0, 9.587, 0.0], [0.0, 0.0, 44.8]], "symbols": "Ag Ag F F F F F F F F F F F F Sb Sb Sb Sb F F F F F F F F F F F F Ag Ag Ag Ag F F F F F F F F F F F F Sb Sb Sb Sb F F F F F F F F F F F F Ag Ag Ag Ag F F F F F F F F F F F F Sb Sb Sb Sb F F F F F F F F F F F F Ag Ag Ag Ag F F F F F F F F F F F F Sb Sb Sb Sb F F F F F F F F F F F F Ag Ag Si Si Ti Ti Ti Ti Si Si Si Si Ti Ti Ti Ti Si Si Si Si Ti Ti Ti Ti Si Si Si Si Ti Ti Ti Ti Si Si Si Si Ti Ti Ti Ti Si Si Si Si Ti Ti Ti Ti Si Si Si Si Ti Ti Ti Ti Si Si Si Si Ti Ti Ti Ti Si Si Si Si Ti Ti Ti Ti Si Si Si Si Ti Ti Ti Ti Si Si", "substrate_atoms": 128, "positions_from_the_learned_potential_A": [[7.29, 6.81, 7.29], [7.08, 2.76, 7.26], [8.57, 4.52, 7.23], [3.6, 0.52, 7.3], [5.8, 5.05, 7.22], [1.2, 9.05, 7.31], [0.63, 6.43, 7.71], [9.16, 1.59, 7.53], [5.22, 7.99, 7.51], [4.16, 3.14, 7.71], [1.48, 3.79, 8.04], [3.31, 5.79, 8.05], [8.22, 8.74, 7.94], [6.16, 0.84, 7.93], [0.16, 4.93, 8.72], [4.63, 4.65, 8.72], [0.11, 0.15, 8.66], [4.69, 9.43, 8.65], [8.26, 5.94, 9.42], [6.13, 3.64, 9.4], [1.5, 1.18, 9.42], [3.3, 8.4, 9.42], [9.0, 3.46, 9.69], [0.47, 8.28, 9.84], [4.33, 1.3, 9.84], [5.38, 6.12, 9.68], [1.2, 5.43, 10.23], [5.91, 8.8, 9.99], [3.61, 4.16, 10.24], [8.48, 0.79, 10.0], [2.61, 2.21, 11.28], [2.18, 7.37, 11.28], [7.02, 7.06, 11.24], [7.35, 2.51, 11.23], [3.7, 9.0, 12.14], [8.49, 5.38, 12.14], [1.09, 0.59, 12.14], [5.89, 4.21, 12.14], [5.38, 1.44, 12.49], [4.21, 6.24, 12.49], [0.59, 3.35, 12.49], [9.0, 8.15, 12.49], [6.24, 8.49, 12.99], [8.15, 1.09, 12.99], [3.35, 3.7, 12.99], [1.44, 5.89, 12.99], [4.79, 0.0, 13.58], [0.0, 0.0, 13.58], [4.79, 4.79, 13.58], [0.0, 4.79, 13.58], [3.35, 1.09, 14.17], [1.44, 8.49, 14.17], [6.24, 5.89, 14.17], [8.15, 3.7, 14.17], [4.21, 8.15, 14.67], [5.38, 3.35, 14.67], [9.0, 6.24, 14.67], [0.59, 1.44, 14.67], [5.89, 0.59, 15.02], [1.09, 4.21, 15.02], [8.49, 9.0, 15.02], [3.7, 5.38, 15.02], [7.19, 7.19, 15.98], [7.19, 2.4, 15.98], [2.4, 2.4, 15.98], [2.4, 7.19, 15.98], [8.49, 4.21, 16.93], [3.7, 0.59, 16.93], [5.89, 5.38, 16.93], [1.09, 9.0, 16.93], [0.59, 6.24, 17.28], [9.0, 1.44, 17.28], [5.38, 8.15, 17.28], [4.21, 3.35, 17.28], [1.44, 3.7, 17.79], [3.35, 5.89, 17.79], [8.15, 8.49, 17.79], [6.24, 1.09, 17.79], [0.0, 4.79, 18.37], [4.79, 4.79, 18.37], [0.0, 0.0, 18.37], [4.79, 0.0, 18.37], [8.15, 5.89, 18.96], [6.24, 3.7, 18.96], [1.44, 1.09, 18.96], [3.35, 8.49, 18.96], [9.0, 3.35, 19.47], [0.59, 8.15, 19.47], [4.21, 1.44, 19.47], [5.38, 6.24, 19.47], [1.09, 5.38, 19.82], [5.89, 9.0, 19.82], [3.7, 4.21, 19.82], [8.49, 0.59, 19.82], [2.07, 2.72, 20.52], [2.44, 7.22, 20.71], [7.3, 7.34, 20.62], [7.03, 2.23, 20.6], [4.34, 8.29, 22.2], [8.18, 5.3, 21.65], [1.3, 0.5, 21.5], [5.52, 3.64, 21.87], [5.73, 1.03, 22.27], [3.75, 5.69, 21.92], [0.27, 3.25, 22.18], [9.25, 7.94, 22.08], [6.86, 8.19, 23.08], [8.35, 0.85, 22.62], [3.09, 3.25, 22.93], [1.05, 5.61, 23.01], [5.34, 9.23, 23.49], [0.33, 9.46, 22.99], [4.51, 4.52, 23.2], [9.01, 4.61, 23.19], [3.77, 0.61, 23.99], [1.85, 8.38, 23.41], [5.92, 5.68, 23.6], [7.57, 3.46, 23.59], [4.8, 7.9, 24.85], [5.05, 3.33, 24.68], [8.43, 6.03, 24.3], [0.98, 1.37, 23.98], [6.28, 0.52, 24.92], [0.2, 3.89, 24.87], [9.22, 8.91, 24.75], [3.43, 5.41, 24.49], [2.67, 2.27, 25.15], [1.49, 6.79, 25.14], [5.07, 0.59, 37.58], [0.27, 1.56, 37.58], [2.73, 1.67, 37.13], [7.52, 0.47, 37.13], [5.61, 7.7, 36.64], [0.82, 8.83, 36.64], [3.35, 8.81, 36.77], [8.15, 7.71, 36.77], [2.44, 0.53, 34.94], [7.24, 1.61, 34.94], [0.16, 1.63, 34.87], [4.95, 0.52, 34.87], [3.04, 7.67, 34.3], [7.84, 8.85, 34.3], [0.75, 8.73, 34.13], [5.55, 7.8, 34.13], [9.42, 0.57, 32.52], [4.63, 1.57, 32.52], [7.13, 1.64, 32.38], [2.34, 0.5, 32.39], [0.42, 7.69, 31.85], [5.21, 8.83, 31.85], [7.72, 8.76, 31.72], [2.94, 7.78, 31.73], [6.79, 0.58, 30.05], [2.0, 1.56, 30.12], [4.51, 1.64, 29.93], [9.3, 0.5, 29.93], [7.4, 7.68, 29.42], [2.6, 8.83, 29.4], [5.11, 8.77, 29.23], [0.32, 7.76, 29.26], [4.17, 0.57, 27.48], [8.98, 1.58, 27.49], [1.9, 1.6, 27.67], [6.69, 0.51, 27.46], [4.79, 7.7, 26.93], [9.56, 8.83, 26.92], [2.44, 8.75, 26.74], [7.26, 7.71, 26.8], [5.07, 5.38, 37.58], [0.27, 6.35, 37.58], [2.73, 6.46, 37.13], [7.52, 5.27, 37.13], [5.61, 2.9, 36.64], [0.82, 4.04, 36.64], [3.35, 4.02, 36.77], [8.15, 2.92, 36.77], [2.44, 5.33, 34.94], [7.24, 6.4, 34.94], [0.16, 6.42, 34.87], [4.95, 5.31, 34.87], [3.04, 2.88, 34.3], [7.84, 4.05, 34.3], [0.75, 3.93, 34.13], [5.55, 3.0, 34.13], [9.42, 5.36, 32.52], [4.63, 6.37, 32.52], [7.13, 6.43, 32.38], [2.34, 5.3, 32.39], [0.42, 2.9, 31.85], [5.21, 4.04, 31.85], [7.73, 3.96, 31.72], [2.93, 2.98, 31.74], [6.8, 5.37, 30.11], [2.0, 6.35, 30.15], [4.51, 6.44, 29.94], [9.3, 5.29, 29.93], [7.41, 2.89, 29.41], [2.62, 4.03, 29.44], [5.13, 3.97, 29.25], [0.32, 2.96, 29.26], [4.23, 5.36, 27.51], [9.02, 6.38, 27.49], [1.96, 6.41, 27.72], [6.75, 5.3, 27.61], [4.84, 2.93, 26.93], [0.02, 4.04, 26.95], [2.48, 4.0, 26.85], [7.29, 3.0, 26.76]], "relaxed_positions_A": [[7.29, 6.81, 7.29], [7.08, 2.76, 7.26], [8.57, 4.52, 7.23], [3.6, 0.52, 7.3], [5.8, 5.05, 7.22], [1.2, 9.05, 7.31], [0.63, 6.43, 7.71], [9.16, 1.59, 7.53], [5.22, 7.99, 7.51], [4.16, 3.14, 7.71], [1.48, 3.79, 8.04], [3.31, 5.79, 8.05], [8.22, 8.74, 7.94], [6.16, 0.84, 7.93], [0.16, 4.93, 8.72], [4.63, 4.65, 8.72], [0.11, 0.15, 8.66], [4.69, 9.43, 8.65], [8.26, 5.94, 9.42], [6.13, 3.64, 9.4], [1.5, 1.18, 9.42], [3.3, 8.4, 9.42], [9.0, 3.46, 9.69], [0.47, 8.28, 9.84], [4.33, 1.3, 9.84], [5.38, 6.12, 9.68], [1.2, 5.43, 10.23], [5.91, 8.8, 9.99], [3.61, 4.16, 10.24], [8.48, 0.79, 10.0], [2.61, 2.21, 11.28], [2.18, 7.37, 11.28], [7.02, 7.06, 11.24], [7.35, 2.51, 11.23], [3.7, 9.0, 12.14], [8.49, 5.38, 12.14], [1.09, 0.59, 12.14], [5.89, 4.21, 12.14], [5.38, 1.44, 12.49], [4.21, 6.24, 12.49], [0.59, 3.35, 12.49], [9.0, 8.15, 12.49], [6.24, 8.49, 12.99], [8.15, 1.09, 12.99], [3.35, 3.7, 12.99], [1.44, 5.89, 12.99], [4.79, 0.0, 13.58], [0.0, 0.0, 13.58], [4.79, 4.79, 13.58], [0.0, 4.79, 13.58], [3.35, 1.09, 14.17], [1.44, 8.49, 14.17], [6.24, 5.89, 14.17], [8.15, 3.7, 14.17], [4.21, 8.15, 14.67], [5.38, 3.35, 14.67], [9.0, 6.24, 14.67], [0.59, 1.44, 14.67], [5.89, 0.59, 15.02], [1.09, 4.21, 15.02], [8.49, 9.0, 15.02], [3.7, 5.38, 15.02], [7.19, 7.19, 15.98], [7.19, 2.4, 15.98], [2.4, 2.4, 15.98], [2.4, 7.19, 15.98], [8.49, 4.21, 16.93], [3.7, 0.59, 16.93], [5.89, 5.38, 16.93], [1.09, 9.0, 16.93], [0.59, 6.24, 17.28], [9.0, 1.44, 17.28], [5.38, 8.15, 17.28], [4.21, 3.35, 17.28], [1.44, 3.7, 17.79], [3.35, 5.89, 17.79], [8.15, 8.49, 17.79], [6.24, 1.09, 17.79], [0.0, 4.79, 18.37], [4.79, 4.79, 18.37], [0.0, 0.0, 18.37], [4.79, 0.0, 18.37], [8.15, 5.89, 18.96], [6.24, 3.7, 18.96], [1.44, 1.09, 18.96], [3.35, 8.49, 18.96], [9.0, 3.35, 19.47], [0.59, 8.15, 19.47], [4.21, 1.44, 19.47], [5.38, 6.24, 19.47], [1.09, 5.38, 19.82], [5.89, 9.0, 19.82], [3.7, 4.21, 19.82], [8.49, 0.59, 19.82], [2.12, 2.67, 20.61], [2.35, 7.3, 20.89], [7.28, 7.33, 20.68], [7.16, 2.34, 20.79], [4.3, 8.25, 22.16], [8.17, 5.26, 21.6], [1.29, 0.47, 21.5], [5.47, 3.65, 21.87], [5.67, 0.97, 22.12], [3.74, 5.69, 21.88], [0.26, 3.23, 22.13], [9.24, 7.97, 22.06], [6.81, 8.2, 22.99], [8.35, 0.86, 22.58], [3.05, 3.28, 22.91], [1.04, 5.61, 22.9], [5.3, 9.24, 23.42], [0.31, 9.47, 23.01], [4.47, 4.55, 23.2], [9.03, 4.61, 23.16], [3.72, 0.61, 23.86], [1.8, 8.34, 23.42], [5.9, 5.71, 23.54], [7.59, 3.46, 23.52], [4.8, 7.95, 24.83], [5.05, 3.38, 24.65], [8.42, 6.06, 24.2], [0.99, 1.38, 23.96], [6.28, 0.6, 24.74], [0.22, 3.95, 24.83], [9.17, 8.94, 24.74], [3.38, 5.48, 24.46], [2.72, 2.21, 25.23], [1.34, 6.77, 25.26], [5.1, 0.6, 37.67], [0.3, 1.56, 37.67], [2.76, 1.68, 37.22], [7.56, 0.48, 37.22], [5.65, 7.71, 36.73], [0.85, 8.84, 36.73], [3.39, 8.82, 36.85], [8.18, 7.72, 36.86], [2.47, 0.54, 35.02], [7.27, 1.62, 35.02], [0.19, 1.64, 34.95], [4.98, 0.53, 34.95], [3.08, 7.68, 34.39], [7.87, 8.86, 34.39], [0.79, 8.74, 34.22], [5.58, 7.81, 34.22], [9.45, 0.58, 32.61], [4.66, 1.58, 32.61], [7.17, 1.65, 32.47], [2.37, 0.51, 32.47], [0.45, 7.7, 31.93], [5.24, 8.84, 31.93], [7.76, 8.76, 31.79], [2.97, 7.79, 31.8], [6.8, 0.58, 30.16], [2.01, 1.56, 30.21], [4.53, 1.64, 30.0], [9.31, 0.5, 29.99], [7.41, 7.68, 29.48], [2.62, 8.85, 29.45], [5.13, 8.77, 29.29], [0.33, 7.77, 29.31], [4.2, 0.55, 27.51], [9.01, 1.61, 27.52], [1.92, 1.62, 27.73], [6.73, 0.5, 27.61], [4.8, 7.68, 26.94], [9.57, 8.86, 26.97], [2.46, 8.76, 26.79], [7.27, 7.73, 26.83], [5.1, 5.39, 37.67], [0.3, 6.36, 37.67], [2.76, 6.47, 37.22], [7.56, 5.28, 37.22], [5.65, 2.91, 36.73], [0.85, 4.04, 36.73], [3.39, 4.03, 36.85], [8.18, 2.92, 36.86], [2.47, 5.34, 35.02], [7.27, 6.41, 35.02], [0.19, 6.43, 34.95], [4.98, 5.32, 34.95], [3.08, 2.89, 34.39], [7.87, 4.06, 34.39], [0.79, 3.94, 34.22], [5.58, 3.01, 34.22], [9.45, 5.37, 32.61], [4.66, 6.38, 32.61], [7.17, 6.44, 32.47], [2.37, 5.31, 32.47], [0.45, 2.91, 31.93], [5.24, 4.05, 31.93], [7.76, 3.96, 31.79], [2.97, 2.99, 31.8], [6.81, 5.38, 30.19], [2.01, 6.37, 30.22], [4.53, 6.44, 30.02], [9.33, 5.3, 30.0], [7.42, 2.89, 29.46], [2.62, 4.05, 29.49], [5.14, 3.97, 29.33], [0.34, 2.96, 29.32], [4.25, 5.36, 27.57], [9.02, 6.4, 27.53], [1.98, 6.43, 27.77], [6.77, 5.29, 27.67], [4.86, 2.91, 27.01], [0.04, 4.07, 26.98], [2.51, 4.0, 26.89], [7.31, 2.98, 26.78]], "largest_force_eV_per_A": 0.059}, "notes_on_the_results": {"warnings": ["AgSbF₆'s bare levels, and so the dipole, are those of its partly filled plane, and may be far from a real surface's. So may the line-up, where the crystals hardly bond.", "The Fermi level has reached r²SCAN's own conduction band, whose carriers hold it back, so the barriers are less sure. The edges are read just behind the relaxed atoms.", "AgSbF₆ relaxed to a volume 6% under that of the measured structure from which it started."]}, "run_times": ["structure search with the learned potential PET-MAD and D3 (208 atoms): 1,869 s on 16 vCPUs (AMD EPYC).", "r²SCAN+rVV10 potentials and edges of a bulk crystal in our DFT code (32 atoms): 9 s on 16 vCPUs (AMD EPYC).", "HSE06 band edges of a bulk crystal in our DFT code (32 atoms): 10 s on 60 vCPUs (AMD EPYC).", "r²SCAN+rVV10 relaxation of a slab in our DFT code, 3 runs (80 to 208 atoms): 39 to 575 s each on 16 vCPUs (AMD EPYC).", "r²SCAN+rVV10 single point of a slab in our DFT code (208 atoms): 381 s on 60 vCPUs (Intel Xeon).", "r²SCAN+rVV10 single point of a slab in our DFT code, 2 runs (80 to 128 atoms): 50 to 189 s each on 16 vCPUs (AMD EPYC, Intel Xeon)."]}